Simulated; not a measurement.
{"material": "amorphous Hf₀.₅Zr₀.₅O₁.₇₁N₀.₁₉ on Si", "family": "amorphous insulators on silicon, germanium and other cubic channels", "design": {"channel": "Si", "host": "Hf", "guest": "Zr", "share": 0.5, "nitrogen": 0.1}, "what": "one cell of amorphous Hf₀.₅Zr₀.₅O₁.₇₁N₀.₁₉", "formula": "Hf17Zr17N6O59", "method": "Quenched from the melt with the learned potential PET-MAD, which also gave the vibrations, and relaxed with its cell in r²SCAN (our DFT code). The gap with vibrations is from one snapshot, so its difference from the gap at rest is noisy. A gap is at Γ. It passes over one filled level for every 20 anions, and up to as many empty ones that are spread over fewer than ten atoms. The optical permittivity is from r²SCAN in VASP.", "check_against_measurements": {"summary": "This method failed its check, against internal photoemission from one group on 12 channels and photoemission from seven groups on silicon. Between channels, a change in the insulator's conduction edge over the channel's valence edge was 0.68 eV off (root mean square), where 0.5 was allowed and predicting no change gives 0.70. A change of insulator was 0.69 eV off for electrons, against 0.64, and 0.87 for holes, against 0.92. Without silica, both were about twice as far off as predicting no change. Against internal photoemission, the conduction edges of insulators other than silica lay 0.5 eV too low on silicon, on average, and 0.5 eV too high on germanium. Barriers for holes were 0.7 eV too high on average, and Al₂O₃'s and HfO₂'s on silicon 0.9 to 2.3 eV too high. Nine of the alloy channels weren't compared, SiGe among them. The channel's gap, which the barrier for electrons subtracts, is unchecked, as are the density, the permittivity and the bonds.", "properties": {}}, "caveats": ["By our own rule, a cell is partly crystallised if its cations' strongest Bragg peak is over half a perfect crystal's. Glassy ones have 0.15 to 0.4 of it, and some lie between.", "The hybrid's gaps of these glasses can miss those of real films by about 2 eV either way. Silica's is 9.9 eV against a measured 8.9 (Afanas'ev and Stesmans, 2000)."], "quench_ps": 13.8, "partly_crystallised": false, "density_g_cm3": 7.238, "optical_permittivity_zz": 4.567, "gap_ev": {"r2scan": 3.76, "hse06": 4.666, "dielectric_dependent_pbe0": 5.156, "dielectric_dependent_pbe0_with_vibrations": 5.14}, "cations": {"Hf": {"anions_around": 6.235, "median_bond_angstrom": 2.099}, "Zr": {"anions_around": 6.471, "median_bond_angstrom": 2.141}}, "largest_force_left_ev_angstrom": 0.052, "structure_from_learned_potential": {"lattice_angstrom": [[10.901, 0.0, 0.0], [0.0, 10.901, 0.0], [0.0, 0.0, 10.901]], "sites_fractional": [["O", 0.8047, 0.3194, 0.4273], ["Hf", 0.3294, 0.2822, 0.2233], ["Hf", 0.2661, 0.0201, 0.078], ["O", 0.3139, 0.8993, 0.4549], ["O", 0.4271, 0.6658, 0.461], ["O", 0.2411, 0.4175, 0.0889], ["O", 0.3136, 0.159, 0.375], ["Hf", 0.1777, 0.5262, 0.7616], ["O", 0.0235, 0.8077, 0.506], ["O", 0.9336, 0.2848, 0.9265], ["Zr", 0.7305, 0.1465, 0.6962], ["O", 0.1711, 0.8908, 0.9703], ["O", 0.0139, 0.4585, 0.1383], ["O", 0.073, 0.6285, 0.8988], ["N", 0.2736, 0.4195, 0.3373], ["Zr", 0.3773, 0.4395, 0.9485], ["O", 0.5139, 0.3571, 0.2994], ["O", 0.8051, 0.5828, 0.9589], ["Zr", 0.7075, 0.8278, 0.6737], ["O", 0.6855, 0.1725, 0.8726], ["O", 0.3148, 0.653, 0.1505], ["Hf", 0.7141, 0.9573, 0.3954], ["O", 0.5866, 0.8766, 0.2717], ["O", 0.0578, 0.2503, 0.3695], ["Zr", 0.4911, 0.91, 0.8388], ["O", 0.1303, 0.3848, 0.6307], ["O", 0.3629, 0.4567, 0.7573], ["N", 0.6285, 0.2902, 0.634], ["Zr", 0.7562, 0.414, 0.5686], ["O", 0.46, 0.2835, 0.8714], ["Hf", 0.9928, 0.9813, 0.6], ["Zr", 0.037, 0.624, 0.5132], ["O", 0.0714, 0.6837, 0.1411], ["O", 0.6225, 0.5129, 0.477], ["O", 0.2151, 0.6538, 0.6287], ["O", 0.2936, 0.6033, 0.8998], ["O", 0.681, 0.2811, 0.0931], ["Hf", 0.4425, 0.4889, 0.4114], ["O", 0.3749, 0.3773, 0.5372], ["O", 0.05, 0.0107, 0.4208], ["O", 0.7347, 0.6417, 0.7432], ["Zr", 0.0283, 0.255, 0.7519], ["Hf", 0.81, 0.1805, 0.0129], ["O", 0.5466, 0.6006, 0.2576], ["O", 0.9245, 0.2391, 0.1653], ["Zr", 0.3645, 0.7568, 0.5963], ["Hf", 0.0843, 0.3141, 0.0385], ["O", 0.4258, 0.1112, 0.1703], ["Zr", 0.4281, 0.0127, 0.3375], ["Zr", 0.5271, 0.1678, 0.0071], ["O", 0.8357, 0.0025, 0.265], ["Hf", 0.9984, 0.9497, 0.8872], ["O", 0.1084, 0.9192, 0.7336], ["O", 0.0305, 0.5033, 0.3691], ["Zr", 0.0228, 0.0997, 0.2572], ["Zr", 0.2092, 0.2649, 0.5049], ["O", 0.6742, 0.8425, 0.8699], ["N", 0.7807, 0.5026, 0.2294], ["O", 0.1256, 0.9483, 0.2087], ["O", 0.8665, 0.2966, 0.6755], ["Zr", 0.1742, 0.5424, 0.2417], ["Hf", 0.608, 0.4349, 0.164], ["O", 0.3517, 0.9089, 0.7154], ["Zr", 0.6281, 0.666, 0.9073], ["N", 0.3901, 0.0469, 0.9271], ["Hf", 0.453, 0.3073, 0.6872], ["O", 0.9067, 0.8, 0.9838], ["Zr", 0.718, 0.6372, 0.3656], ["Hf", 0.9174, 0.3749, 0.2999], ["O", 0.1194, 0.1145, 0.888], ["Hf", 0.8944, 0.6197, 0.1201], ["Hf", 0.1546, 0.8606, 0.3683], ["Hf", 0.4824, 0.7536, 0.1598], ["N", 0.1085, 0.1371, 0.625], ["O", 0.52, 0.7474, 0.7133], ["O", 0.6605, 0.7404, 0.0804], ["O", 0.5754, 0.0639, 0.4271], ["Hf", 0.1998, 0.714, 0.012], ["O", 0.8325, 0.7494, 0.243], ["O", 0.1737, 0.6797, 0.3774], ["Zr", 0.7777, 0.8945, 0.1075], ["O", 0.1515, 0.3673, 0.8697], ["N", 0.177, 0.1794, 0.1381], ["O", 0.4514, 0.326, 0.0869], ["O", 0.34, 0.1714, 0.6475], ["Hf", 0.906, 0.669, 0.8236], ["O", 0.8483, 0.584, 0.4899], ["O", 0.6666, 0.0343, 0.0596], ["O", 0.6121, 0.9902, 0.7047], ["O", 0.8059, 0.0056, 0.5584], ["O", 0.9151, 0.0271, 0.0383], ["O", 0.9098, 0.0747, 0.7703], ["O", 0.5393, 0.5246, 0.0018], ["Zr", 0.243, 0.0546, 0.757], ["O", 0.8912, 0.8358, 0.737], ["O", 0.3536, 0.8925, 0.1964], ["O", 0.9933, 0.5715, 0.6908], ["O", 0.4572, 0.7773, 0.9725], ["O", 0.6963, 0.7942, 0.4865]]}, "structure_after_r2scan": {"lattice_angstrom": [[10.729, -0.277, 0.004], [-0.277, 10.985, 0.04], [0.004, 0.04, 10.934]], "sites_fractional": [["O", 0.7991, 0.3204, 0.4276], ["Hf", 0.328, 0.2851, 0.2252], ["Hf", 0.257, 0.0207, 0.0794], ["O", 0.3201, 0.9008, 0.457], ["O", 0.4318, 0.6664, 0.4651], ["O", 0.2408, 0.417, 0.096], ["O", 0.3135, 0.161, 0.3762], ["Hf", 0.1782, 0.5256, 0.7631], ["O", 0.0309, 0.807, 0.5013], ["O", 0.9357, 0.2762, 0.9243], ["Zr", 0.7337, 0.1456, 0.6962], ["O", 0.1689, 0.888, 0.9681], ["O", 0.0122, 0.459, 0.1395], ["O", 0.0749, 0.6336, 0.8965], ["N", 0.2709, 0.4188, 0.3391], ["Zr", 0.3699, 0.4321, 0.9453], ["O", 0.5108, 0.3617, 0.2945], ["O", 0.7983, 0.5823, 0.9598], ["Zr", 0.707, 0.8276, 0.6726], ["O", 0.6829, 0.1679, 0.8715], ["O", 0.3168, 0.6492, 0.1555], ["Hf", 0.7139, 0.9583, 0.3951], ["O", 0.5825, 0.8821, 0.2723], ["O", 0.0538, 0.2505, 0.3706], ["Zr", 0.4912, 0.9121, 0.8443], ["O", 0.1356, 0.3814, 0.6364], ["O", 0.3673, 0.4618, 0.756], ["N", 0.6353, 0.2921, 0.643], ["Zr", 0.7645, 0.4139, 0.5707], ["O", 0.4577, 0.2848, 0.8685], ["Hf", 0.9987, 0.9785, 0.5954], ["Zr", 0.0415, 0.6257, 0.5134], ["O", 0.0792, 0.6849, 0.1396], ["O", 0.6255, 0.5084, 0.4792], ["O", 0.2157, 0.6538, 0.6301], ["O", 0.2949, 0.597, 0.9026], ["O", 0.6809, 0.2871, 0.0889], ["Hf", 0.4448, 0.4931, 0.4093], ["O", 0.3784, 0.3782, 0.5359], ["O", 0.0657, 0.01, 0.4186], ["O", 0.7281, 0.6428, 0.7442], ["Zr", 0.0332, 0.2478, 0.7528], ["Hf", 0.8048, 0.1769, 0.0166], ["O", 0.5495, 0.6032, 0.2596], ["O", 0.9224, 0.236, 0.165], ["Zr", 0.3671, 0.7618, 0.5938], ["Hf", 0.0812, 0.3142, 0.0435], ["O", 0.42, 0.1109, 0.1684], ["Zr", 0.4286, 0.0214, 0.3391], ["Zr", 0.5232, 0.1716, 0.0047], ["O", 0.8369, 0.0024, 0.263], ["Hf", 0.9977, 0.9464, 0.885], ["O", 0.1102, 0.9194, 0.7313], ["O", 0.0293, 0.4992, 0.3749], ["Zr", 0.0224, 0.0991, 0.2599], ["Zr", 0.21, 0.267, 0.5051], ["O", 0.6731, 0.8438, 0.8731], ["N", 0.7826, 0.5051, 0.2314], ["O", 0.112, 0.9485, 0.2014], ["O", 0.8749, 0.2912, 0.6694], ["Zr", 0.1736, 0.5415, 0.2439], ["Hf", 0.6089, 0.4388, 0.1583], ["O", 0.3541, 0.908, 0.7187], ["Zr", 0.6205, 0.6661, 0.9032], ["N", 0.3893, 0.047, 0.9259], ["Hf", 0.4567, 0.3153, 0.6864], ["O", 0.9045, 0.7957, 0.983], ["Zr", 0.7222, 0.6367, 0.3672], ["Hf", 0.9142, 0.3723, 0.2986], ["O", 0.1254, 0.1087, 0.8887], ["Hf", 0.8971, 0.625, 0.1167], ["Hf", 0.1617, 0.8614, 0.3571], ["Hf", 0.4783, 0.7564, 0.1672], ["N", 0.1132, 0.1362, 0.6249], ["O", 0.5172, 0.7474, 0.7202], ["O", 0.6475, 0.7436, 0.0772], ["O", 0.5823, 0.0688, 0.4264], ["Hf", 0.2127, 0.7162, 0.0092], ["O", 0.8303, 0.7508, 0.2354], ["O", 0.1771, 0.682, 0.3755], ["Zr", 0.7733, 0.8937, 0.1031], ["O", 0.1588, 0.3665, 0.876], ["N", 0.1729, 0.1787, 0.1375], ["O", 0.4477, 0.3239, 0.0828], ["O", 0.3484, 0.1725, 0.6483], ["Hf", 0.905, 0.664, 0.8208], ["O", 0.8515, 0.5918, 0.4922], ["O", 0.6613, 0.0348, 0.063], ["O", 0.6146, 0.9846, 0.7009], ["O", 0.8104, 0.0029, 0.5553], ["O", 0.9074, 0.0247, 0.0289], ["O", 0.9118, 0.0701, 0.766], ["O", 0.5335, 0.5269, 0.0025], ["Zr", 0.2504, 0.0533, 0.7581], ["O", 0.8923, 0.8308, 0.7359], ["O", 0.336, 0.8905, 0.2101], ["O", 0.9891, 0.5629, 0.6918], ["O", 0.4334, 0.787, 0.9826], ["O", 0.6947, 0.7939, 0.4848]]}, "run_times": ["r²SCAN and HSE06 on the channel's crystal in our DFT code (8 atoms): 26 s on 16 vCPUs (Intel Xeon).", "melt, quench and vibrations of the glass with PET-MAD, 6 runs (99 atoms): 913 to 2,389 s each on 4 vCPUs (AMD EPYC, Intel Xeon).", "r²SCAN relaxation of the glass in our DFT code, 6 runs (99 atoms): 178 to 610 s each on 16 vCPUs (Intel Xeon).", "levels of the glass in our DFT code, once with HSE06 and twice with dielectric-dependent PBE0, 6 runs (99 atoms): 324 to 1,142 s each on 16 vCPUs (AMD EPYC, Intel Xeon).", "melt and quench of the insulator on the channel with PET-MAD, 10 runs (214 atoms): 568 to 1,308 s each on 16 vCPUs (AMD EPYC, Intel Xeon).", "r²SCAN relaxation of the stack in our DFT code, 10 runs (214 atoms): 130 to 380 s each on 16 vCPUs (AMD EPYC, Intel Xeon)."]}